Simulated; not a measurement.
{"formula": "Sm2GeB2O8", "space_group": "Pbcn", "property": "large polarons", "method": {"name": "r²SCAN, by Fröhlich's model and Feynman's solution of it, from the band masses, the Born charges and the vibrations at Γ", "program": "our DFT code", "known_error": "In our tests on six simple semiconductors and halides, the electrons' coupling lay within 20% of the value that follows from measurements in five (listed by Devreese, arXiv:cond-mat/0004497) and was half of it in CuCl (whose measured phonon we took from memory), and holes, edges of d or f bands and compounds of Pb, Bi or Po weren't tested; none of those tests used our PAW files with 4f in the core."}, "notes": ["With 4f held in the core, the band edges are those of the other electrons, and the real crystal may have a 4f level between them.", "Masses are in electron masses, at the polar phonons' energy from each band edge, and α is the Fröhlich coupling. The model leaves out short-range forces, which can trap a carrier whatever its α.", "The remaining notes are on the crystal's structure and ground state.", "Sm is calculated as trivalent, with its 4f electrons held in the core, so their moment and levels are left out. Its PAW file is pslibrary's, regenerated with an added f projector that was set by agreement with VASP.", "Sm's empty 4f level may really lie below the conduction band, and narrow the gap.", "The gap in r²SCAN is usually too narrow, unless a real 4f level lies inside it."], "values": {"electron_frohlich_coupling": 2.6, "electron_polaron_binding_meV": 170, "electron_polaron_mass_m_e": 1.2, "hole_frohlich_coupling": null, "hole_polaron_binding_meV": null, "hole_polaron_mass_m_e": null, "mean_longitudinal_polar_phonon_meV": 63}, "structure": {"cell": {"a": 13.606, "b": 4.442, "c": 9.38}, "sites": [["Sm", "8d", 0.1404, 0.0422, 0.0259], ["Ge", "4c", 0, 0.5745, 0.25], ["B", "8d", 0.2002, 0.4682, 0.2964], ["O", "8d", 0.0045, 0.205, 0.9012], ["O", "8d", 0.1065, 0.3447, 0.2332], ["O", "8d", 0.1922, 0.4618, 0.4489], ["O", "8d", 0.2171, 0.2211, 0.7406]], "relaxed_in": "r²SCAN", "starting_structure": "a measured one from the Crystallography Open Database"}, "ground_state": {"method": "r²SCAN", "program": "our DFT code", "energy_above_hull_meV_per_atom": 0, "magnetic_order_without_4f_moments": "none"}, "notes_on_the_results": {"notes": ["ε∞ is 3.56 and ε₀ is 11.8, and 1/ε∞ − 1/ε₀, as a mean over directions, is 0.196. The longitudinal polar modes that screen most lie between 25 and 137 meV. One mean stands for them only roughly.", "Electrons, at Γ: the conductivity mass is 0.72, and α uses ⟨√m⟩² = 0.73. Summed over the polar modes, α is 2.60, and with a mean phonon of 63 meV the length √(ħ/2mω) is 9.1 Å. The polaron is bound by 170 meV, and its mass is 1.2.", "Holes, at Γ: their bands are flat in some direction, so they have no mass, and the model doesn't apply."]}, "run_times": {"this_property": ["Our DFT code, r²SCAN DFPT Γ-point phonons, permittivity and Born charges with their ground state (52 atoms, 16 k-points, 64-point k-mesh for the field's response in a reduced basis): 31 min on 16 vCPUs (Intel Xeon).", "Our DFT code, r²SCAN single point with band energies, 4 runs (52 atoms, 16 k-points): from 16 s (bands at 8 k-points) to 37 s (bands at 56 k-points) on 16 vCPUs (Intel Xeon), summing to 95 s.", "Together these used 8.6 vCPU-hours."]}}